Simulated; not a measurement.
{"formula": "BaNi2As2", "space_group": "I4/mmm", "property": "shifts of the vibrations at Γ with pressure", "method": {"name": "harmonic modes at Γ, from force constants by perturbation theory in r²SCAN, in cells with 2% less and more volume, with the shape and atoms relaxed", "program": "The DFT code, with our own scripts for the modes and their slopes", "known_error": "In our only test on a metal, Sb, the slope was nearly twice the measured one, while in 14 insulators without moments, half of 62 measured slopes, all under 10 cm⁻¹ per GPa, were met within 0.4."}, "notes": ["A Grüneisen parameter is −d ln ν/d ln V, and a slope is that times the frequency over the bulk modulus, both at zero pressure and 0 K.", "Under 50 cm⁻¹ neither a Grüneisen parameter nor a slope counts as a value, since a small error in the forces can change them much.", "In our tests, two codes' Grüneisen parameters differed by up to 0.15 for lines above 170 cm⁻¹, and mostly by up to 0.4 for those from 90 to 150, and none under 90 was compared. For a line near 90 cm⁻¹ that pressure softens fast, they were −5.9 and −4.4.", "In our tests on 20 non-magnetic metals in r²SCAN, 1.5 times the k-points along each axis changed the highest line's Grüneisen parameter by 3% or less in 18, and by 10 and 14% in the other two.", "The k-points can move a metal's low modes far: in our tests a denser mesh raised one by half in one metal, and made a large imaginary one real in another."], "caution": "Some of these results are doubtful; see the notes after them.", "values": {"highest_mode_slope_cm-1_per_GPa": 3.8, "highest_mode_gruneisen_parameter": 1.08, "least_gruneisen_parameter_of_modes_from_50_cm-1": 1.04, "modes": [{"frequency_cm-1": 37, "symmetry": "Eg", "allowed_in": "Raman", "gruneisen_parameter": null, "slope_cm-1_per_GPa": null, "kinetic_energy_and_motion": "Ni 57%, As 43%"}, {"frequency_cm-1": 91, "symmetry": "Eu", "allowed_in": "infrared", "gruneisen_parameter": 2.8, "slope_cm-1_per_GPa": 3.6, "kinetic_energy_and_motion": "Ba 66%, Ni 19%, As 15%"}, {"frequency_cm-1": 103, "symmetry": "A2u", "allowed_in": "infrared", "gruneisen_parameter": 3.1, "slope_cm-1_per_GPa": 4.5, "kinetic_energy_and_motion": "Ba 66%, As 23%"}, {"frequency_cm-1": 169, "symmetry": "B1g", "allowed_in": "Raman", "gruneisen_parameter": 1.4, "slope_cm-1_per_GPa": 3.3, "kinetic_energy_and_motion": "Ni 100%"}, {"frequency_cm-1": 189, "symmetry": "A1g", "allowed_in": "Raman", "gruneisen_parameter": 1.09, "slope_cm-1_per_GPa": 2.9, "kinetic_energy_and_motion": "As 100%"}, {"frequency_cm-1": 224, "symmetry": "A2u", "allowed_in": "infrared", "gruneisen_parameter": 1.04, "slope_cm-1_per_GPa": 3.3, "kinetic_energy_and_motion": "Ni 60%, As 40%; stretches Ni–As"}, {"frequency_cm-1": 237, "symmetry": "Eg", "allowed_in": "Raman", "gruneisen_parameter": 1.19, "slope_cm-1_per_GPa": 4.0, "kinetic_energy_and_motion": "As 57%, Ni 43%; stretches Ni–As"}, {"frequency_cm-1": 243, "symmetry": "Eu", "allowed_in": "infrared", "gruneisen_parameter": 1.08, "slope_cm-1_per_GPa": 3.8, "kinetic_energy_and_motion": "Ni 52%, As 48%; stretches Ni–As"}], "bulk_modulus_GPa": 70, "percent_change_of_axes_for_1_percent_of_volume": {"a": 0.28, "c": 0.45}}, "structure": {"cell": {"a": 4.098, "c": 11.97}, "sites": [["Ba", "2a", 0, 0, 0], ["Ni", "4d", 0, 0.5, 0.25], ["As", "4e", 0, 0, 0.3438]], "relaxed_in": "r²SCAN", "starting_structure": "a calculated one from the Materials Project"}, "ground_state": {"method": "r²SCAN", "program": "dft", "energy_above_hull_meV_per_atom": 0, "magnetic_order": "none"}, "notes_on_the_results": {"notes": ["If it's really a metal, free electrons largely hide the infrared lines.", "A separate calculation of its harmonic spectrum, by frozen waves, found no imaginary mode at its own wavevectors."]}, "run_times": {"this_property": ["r²SCAN relaxation in a fixed cell, 5 runs (5 atoms, 864 k-points): from 19 s (1 step) to 24 s (3 steps) on 4 vCPUs (Intel Xeon), summing to 1.8 min.", "r²SCAN DFPT Γ-point phonons with their ground state, 3 runs (5 atoms, 864 k-points): 2.1 to 3.0 min each on 16 vCPUs (AMD EPYC), summing to 7.3 min.", "Together these used 2.1 vCPU-hours."]}}